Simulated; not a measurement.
{"formula": "Co6NiAs4", "space_group": "P-6m2", "property": "magnetocrystalline anisotropy and orbital moments", "method": {"name": "r²SCAN with spin–orbit coupling, in the projected form, by second variation, summed by tetrahedra, without the spins' canting", "program": "dft", "known_error": "On 20 ferromagnetic metals in our tests, given their measured structures and orders, it had the measured easy direction for 16 and the anisotropy constant within a factor of two for 10, but another order can reverse its sign. r²SCAN has no unique form for spins that can tilt. On 60 random magnets with small cells, in the DFT code but with smearing, older PAW data and coarser k-meshes, the spin–orbit part in its multicollinear form, which we trust less, differed from the projected form's by a median of 21%, and had the other sign for 6."}, "notes": ["The anisotropy is for 0 K, and includes the dipolar energy. We haven't tested the orbital moments against measurements.", "The remaining notes are on the crystal's structure and ground state.", "r²SCAN puts the magnetic metals Cr, Fe and Co too low in energy beside many of their compounds, so one that has been made can seem unstable, most of all where that element is among its competing phases.", "r²SCAN can give a metal moments that are too large, or that the real one lacks, and can choose the wrong order."], "structure": {"cell": {"a": 6.823, "c": 3.361}, "sites": [["Co", "3j", 0.538, 0.462, 0], ["Co", "3k", 0.1992, 0.8008, 0.5], ["Ni", "1a", 0, 0, 0], ["As", "1c", "1/3", "2/3", 0], ["As", "3k", 0.8254, 0.1746, 0.5]], "relaxed_in": "r²SCAN", "starting_structure": "a calculated one from the Alexandria database"}, "values": {"anisotropy_constant_MJ_per_m3": -0.86, "anisotropy_energy_meV_per_magnetic_atom": -0.18, "easy_plane_at_right_angles_to": "c", "direction_is_clear_of_the_k_point_error": true, "field_that_turns_it_out_of_the_plane_T": 10, "spin_magnetisation_T": 0.2, "orbital_moments_μB": {"spins along c": {"Co1": 0.041, "Co2": -0.002, "Ni": 0.029}, "spins along a": {"Co1": 0.036, "Co2": 0.003, "Ni": 0.052}}}, "ground_state": {"method": "r²SCAN", "program": "dft", "energy_above_hull_meV_per_atom": 130, "magnetic_order": "ferrimagnetic"}, "notes_on_the_results": {"notes": ["In the calculated order, spins are parallel out to 3.36 Å, and opposed in all of the Co1–Ni pairs at 3.44 Å and in none of the Co1–Co1 pairs at 4.19 Å. That leaves out the Co atoms with smaller moments. An element's sites are numbered as they come in the structure. The real crystal's pattern can be another.", "Spin–orbit coupling is added to the collinear state by second variation. In r²SCAN the spin moments within atomic spheres are Co1 0.95, Co2 0.19, Ni −0.61, As2 −0.04 μB. The magnetic atoms are taken to be those of Co1 and Ni.", "The spins lie in the plane at right angles to c. Along c they cost 0.181 meV per magnetic atom more, so K = −0.86 MJ/m³, to within about 0.03 from the k-points and how they are summed.", "In meV per magnetic atom, the energy along a less that along c is made of −0.180 from spin–orbit coupling in second variation with smearing, −0.002 from removing the smearing and +0.001 from the dipolar fields between the atoms (without a sample's shape). Half the change in each element's spin–orbit energy is Co −0.110, Ni −0.036, As −0.030. That splits what two elements cause together equally between them, and would add up to the first part if second order were exact.", "Orbital moments are means over a site's atoms, projected on orthogonalised (Löwdin) atomic orbitals, in second variation, and positive where parallel to the atom's spin.", "As a magnet it has no easy axis, and so no magnetic hardness.", "The dipolar part is summed over the spin density of the run without spin–orbit coupling. It leaves out each atom's field on itself, taking an atom to be all the points that lie nearest to it.", "In its projected form, r²SCAN sees the spin density only along the direction that is being tested, so a tilt of the spins away from that direction has no exchange field. Symmetry lets the spins cant when they lie along some of these directions. The projected form leaves out the energy of that canting, which can exceed the whole anisotropy, and reverse its sign.", "The finest k-mesh has 3,168 points. The directions' energies are summed on it by tetrahedra, which have no smearing but converge more slowly with the k-mesh. The density, the spin and orbital moments and the elements' shares have a Gaussian smearing of 0.1 eV. The PAW data and the cutoff, of 561 eV, are the defaults of the DFT code."]}, "run_times": {"this_property": ["r²SCAN single point (11 atoms, 396 k-points, spin-polarised): 37 s on 4 vCPUs (Intel Xeon).", "NumPy and SciPy, dipolar sum over the spin density: 6 s on 4 vCPUs (Intel Xeon).", "r²SCAN single point with force-theorem magnetic anisotropy, continued from the converged state (11 atoms, 396 k-points, 3,168-point k-mesh for the non-self-consistent bands, spin-polarised): 5.7 min on 4 vCPUs (Intel Xeon).", "Together these used 26 vCPU-minutes."]}}